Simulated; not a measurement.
{"formula": "K2NaPbF6", "space_group": "P2_1/c", "property": "refractive index and optical absorption", "method": {"name": "r²SCAN by independent particles, moved to HSE06's gap, without excitons, local fields, phonons or spin–orbit coupling", "program": "dft", "known_error": "We have no test on magnets, and in our tests on 54 other crystals with direct gaps over 1.2 eV, it missed the refractive index measured below the gap by 3% on average."}, "notes": ["The onsets share the error of HSE06's gap. We have no test on such magnets, and in our tests on 44 magnetic insulators of 3d metals HSE06 missed the measured gap by 0.7 eV on average.", "Coordinates of k are in the reciprocal axes of the conventional cell.", "The remaining notes are on the crystal's structure and ground state.", "r²SCAN can choose the wrong magnetic order, or give one to a crystal that really has none."], "caution": "Some of these results are doubtful; see the notes after them.", "values": {"refractive_index_at_long_wavelengths": 1.63, "electronic_permittivity": 2.65, "refractive_index_at_589_nm": 1.44, "refractive_index_at_589_nm_by_polarisation": {"nearly perpendicular to the ab plane": 1.37, "along b": 1.47, "at 5° from a": 1.48}, "birefringence_at_long_wavelengths": 0.062, "birefringence_at_589_nm": 0.106, "abbe_number": null, "onset_of_direct_absorption_at_1_per_μm_eV": 1.55, "onset_above_band_gap_eV": 0.24, "onset_of_direct_absorption_at_10_per_μm_eV": 1.55, "direct_absorption_at_589_nm_per_μm": 0, "efficiency_of_an_ideal_solar_cell_0.5_μm_thick_by_direct_absorption_percent": 5.1}, "structure": {"cell": {"a": 6.134, "b": 6.287, "c": 10.604, "beta": 124.77}, "sites": [["K", "4e", 0.2347, 0.049, 0.7484], ["Na", "2a", 0, 0, 0], ["Pb", "2d", 0.5, 0, 0.5], ["F", "4e", 0.1625, 0.2042, 0.4545], ["F", "4e", 0.2486, 0.7112, 0.4509], ["F", "4e", 0.3411, 0.0313, 0.2515]], "relaxed_in": "r²SCAN", "starting_structure": "a calculated one from the Alexandria database"}, "ground_state": {"method": "r²SCAN", "program": "dft", "energy_above_hull_meV_per_atom": 56, "magnetic_order": "antiferromagnetic"}, "notes_on_the_results": {"notes": ["Every transition is moved up by 0.89 eV, which makes the least direct gap 1.55 eV, as in HSE06. The band gap in HSE06 is 1.31 eV, and without phonons nothing is absorbed between the two.", "The transition across r²SCAN's least direct gap, at the zone-boundary point k = (0, 0, 0.5), is weak: its Kane energy 2|p|²/m is 0.12 eV, as a mean over polarisations. The first transition at that point whose mean Kane energy is 1 eV or more lies 2.94 eV higher. But absorption is strong just above that gap, so the transition across the least direct gap doesn't describe the edge.", "Up to 9 eV, the mean ε₂, smoothed by 0.1 eV, has peaks of 2.0 at 4.7 eV, 4.3 at 6.0 eV, 1.8 at 6.7 eV and 1.2 at 7.6 eV.", "The mean index rises by 0.2054 from 656 to 486 nm, for an Abbe number of 2.1, which doesn't count, since the crystal absorbs at or near those wavelengths.", "Sunlight (AM1.5G) offers 35.7 mA/cm² above the band gap of 1.31 eV, of which a film 500 nm thick on a mirror, with no reflection at its front, absorbs 5.8 by direct transitions. With only the radiative loss of a perfect absorber with that gap, a film's efficiency would be 5.1%. That is as uncertain as the absorption near the edge.", "The shift exceeds the gap that it corrects, so the strength of the absorption near the edge is uncertain. Where that absorption is strong, the index is uncertain too, even at long wavelengths. In a magnet one shift for all transitions is crude, and those within an ion's own shell, which colour many such crystals, are missing. If p, d or f levels of Pb form a band edge, spin–orbit coupling mixes them, which can brighten a weak or forbidden transition, though not one that parity forbids.", "The remaining notes are on the crystal's structure and ground state.", "In r²SCAN, a gap as narrow as this crystal's is often half the real one, or less.", "By the formula's charges, its Pb has a partly filled s shell, so in the real crystal those ions may split into two valences, and have no moments. In our tests the lowest forms of BaBiO₃, SrBiO₃ and BiO₂ had two Bi sites and no moments."]}, "run_times": {"this_property": ["HSE06 single point with band energies (20 atoms, 24 k-points, bands at 5 k-points, spin-polarised): 70 s on 16 vCPUs (Intel Xeon).", "r²SCAN single point with independent-particle optics (20 atoms, 120 k-points, 60-point k-mesh for the optics, 151 bands, k·p interpolation between the k-points, spin-polarised): 70 s on 16 vCPUs (Intel Xeon).", "r²SCAN single point with independent-particle optics (20 atoms, 120 k-points, 1 k-point for the optics, 27 empty bands, spin-polarised): 68 s on 16 vCPUs (Intel Xeon).", "Together these used 55 vCPU-minutes."]}}